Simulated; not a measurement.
{"formula": "AlB2", "space_group": "P6/mmm", "property": "dilute substitutional solute", "of": {"solute": "Ga"}, "method": {"name": "r²SCAN supercell, relaxed in a fixed cell and corrected for its strain", "program": "dft", "known_error": "In pure non-magnetic metals, plain r²SCAN missed 22 measured heats of solution by 0.13 eV on average and up to 0.5, 32 changes of volume by 0.6 Å³ and up to 3.8, with transition metals' the worst, and 18 bindings with a vacancy by 0.07 eV and up to 0.2, and all three heats at saturation were 0.3 to 0.7 eV too high; no compound was checked."}, "notes": ["One atom of Ga took the place of one of Al or B in a supercell of 81 atoms that repeats every 9.6 Å, and the atoms were relaxed in the fixed cell. Each of two unlike sites was calculated."], "structure": {"cell": {"a": 2.993, "c": 3.269}, "sites": [["Al", "1a", 0, 0, 0], ["B", "2d", "1/3", "2/3", 0.5]], "relaxed_in": "r²SCAN", "starting_structure": "a calculated one from the Materials Project"}, "values": {"replaces": "Al", "heat_of_solution_from_its_element_eV": 1.56, "chemical_potential_of_the_replaced_atom_for_that_heat_from_its_element_eV": 0.0, "heat_of_solution_at_saturation_eV": 1.56, "change_of_volume_Å3_per_solute_atom": 2.6, "strongest_binding_with_a_neighbouring_vacancy_that_is_not_rare_at_that_chemical_potential_eV": 0.08, "that_vacancy_is_of": "Al"}, "ground_state": {"method": "r²SCAN", "program": "dft", "energy_above_hull_meV_per_atom": 18, "magnetic_order": "none"}, "notes_on_the_results": {"notes": ["Its heat of solution on Al is 1.56 eV, counted from α-Ga (space group Cmce). That is for the growth of the host that favours the solute most, with a chemical potential, counted from the element at 0 K, of 0.00 eV for Al, in equilibrium with elemental Al. The heat would be 3.53 eV on B, in the growth that favours each. None of the compounds of Ga that were calculated would form first in that growth, so the heat at saturation is the same. The higher the heat at saturation, the less dissolves.", "With the Ga on Al, relaxing moves the nearest atoms: 12 B by 0.03 Å outwards. The Ga stays on the site, and as nearest neighbours has 12 B at 2.41 Å. By the cell's stress and the host's bulk modulus, each atom of Ga would swell the crystal by 2.6 Å³, or 31% of a mean atom's volume. This state has no moments, and no run started with one on the solute.", "On B the Ga would change the volume by +15.2 Å³, and has 3 B at 1.95 Å.", "Its binding energy with a vacancy of Al at 2.99 Å is 0.08 eV, so they attract. There the Ga, which is on Al, moves 0.28 Å towards the empty site. With other neighbours it is 0.29 eV for B at 2.38 Å and −0.14 eV for Al at 3.27 Å. Each is counted from the solute and the vacancy in cells of their own, with every cell corrected for its strain. A lone vacancy takes −0.75 eV on Al and 1.46 eV on B, in the growth for which the heat of solution is given. A kind that takes over 0.3 eV more than the cheapest is rare, and its binding doesn't count.", "No site between the atoms was calculated. Each cell was relaxed again after the Ga, or a lone vacancy's neighbour, had been pushed 0.3 Å off its place, so that no symmetry could hold it. That gained no more than 0.02 eV. A lower form may still have been missed. Zero-point motion and the entropy of vibrations are left out."]}, "run_times": {"this_property": ["Choice of a supercell: 3 s on 16 vCPUs (AMD EPYC).", "r²SCAN single point (3 atoms, 5,832 k-points): 15 s on 16 vCPUs (Intel Xeon).", "r²SCAN single point, 9 runs: from 11 s (3 atoms, 5,832 k-points) to 2.3 min (80 atoms, 6×6×6 k-mesh) on 16 vCPUs (AMD EPYC), summing to 7.2 min.", "r²SCAN relaxation in a fixed cell, 21 runs (3×3×3 k-mesh): from 11 s (81 atoms, 5 steps) to 40 s (80 atoms, 7 steps) on 16 vCPUs (AMD EPYC), summing to 8.4 min.", "Together these used 4.3 vCPU-hours.", "Its runs, timed or not, include those on the perfect crystal, but not any shared ones behind its elements' energies and its competing phases."]}}